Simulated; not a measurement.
{"material": "Al₀.₀₆₂₅Ga₀.₉₃₇₅P₀.₆₂₅Sb₀.₃₇₅/Ge on GaAs(110)", "family": "junctions between semiconductors of different families", "design": {"substrate": "GaAs", "face": "110", "first": "Al0.0625Ga0.9375P0.625Sb0.375", "second": "Ge"}, "junction": "Al₀.₀₆₂₅Ga₀.₉₃₇₅P₀.₆₂₅Sb₀.₃₇₅/Ge on GaAs(110)", "substrate": "GaAs", "face": "110", "method": "VASP 6.6.1. Each layer is strained to the substrate's lattice and relaxed in r²SCAN+rVV10. Its band edges are HSE06's, plus the shift that spin–orbit coupling gives the valence edge in r²SCAN. A superlattice of the two, relaxed in r²SCAN, lines them up. An alloy's conduction edge is the centre of its lowest unfolded valley. In the first layer, high levels have a lower weight in that centre, which falls to nothing between 1.2 and 1.6 eV above the mean energy of the lower half of the valley's weight. In the first layer, the small cell gives only each valley's mean over its equivalent points, which is split as the same strain splits it in the parent crystals, by their HSE06 runs. A parent with no gap, or with no run under this sign of strain, takes a similar crystal's splitting. An alloy's valence edge comes from the centre of its cell's three top levels, split again by the standard three-band formula, with its parents' calculated splitting under this strain and the cell's own strength of spin–orbit coupling.", "check_against_measurements": {"summary": "Against 14 measured junctions between families, the barrier for holes missed by 0.38 eV on average and by up to 0.75. Ten have germanium or its tin alloy as one side, six of them from one laboratory, and all ten steps came out too large in size. Only two join a III–V to a II–VI, and both came out about 0.2 eV too small. The other two, with silicon and copper chloride, came out 0.6 eV too small, and silicon-rich layers were left out of these rules after that was seen. Ten were measured on (001), where the offset depends on the interface's make-up, and all were calculated on (110). Barriers for electrons missed by 0.34 on average, their changes were no better than predicting none, and the gaps weren't scored.", "properties": {"barrier for holes": {"bar": "missed, with values 0.38 eV off on average against a bar of 0.34, though its error in a change is 0.17 where predicting no change has 0.49", "least_change_taken_as_resolved": "0.65 eV"}}, "failed": {"barrier for electrons": "an error in a change of 0.34 eV, against a bar of 0.17 and 0.33 for predicting no change"}}, "limits": "The atoms are at rest and the interfaces abrupt. Each layer is taken as coherent and uniform, whether or not it could be grown so. This method's gaps are mostly too small, by up to about 0.3 eV in cubic III–V compounds, 0.5 in cubic II–VI ones and 0.9 in ZnO, so it can close a narrow gap that is really open. Real interfaces between families mix and dope each other, which is left out. Against the centre of the top levels in cells of 256 atoms, in r²SCAN without spin–orbit coupling, an alloy's valence edge was mostly within 0.04 eV, but up to 0.12 too low in alloys of very unlike anions, whose highest, partly localised level lay up to 0.18 above it. The small cell also mixes the valleys, so the conduction edge can lie 0.3 eV or more above the cell's lowest level, and is then uncertain by about 0.1. The check against measurements was made without the lower weight of high levels or the parents' splitting of the valleys, so it doesn't test those steps.", "definition": "A barrier is the step in energy that a carrier meets in passing from the first layer into the second, as the mean of the superlattice's two interfaces. For electrons it is the second layer's conduction edge less the first's, and for holes the first layer's valence edge less the second's.", "barriers_eV": {"HSE06": {"electrons": -0.333, "holes": -0.379}, "HSE06 with spin–orbit coupling": {"electrons": -0.333, "holes": -0.354}}, "alignment_as_calculated": "of type I, with both carriers in the second layer, though its smaller barrier is near enough to zero for the method's error to change the type", "first_layer": {"material": "Al0.0625Ga0.9375P0.625Sb0.375", "cell": "one special quasirandom structure of 32 atoms", "unstrained_a_by_Vegards_law_A": 5.69, "mean_strain_in_plane_percent": -0.69, "strain_along_growth_axis_percent": 0.41, "mean_tensile_stress_in_plane_GPa": -1.0, "mean_bond_lengths_A": {"Al–P": 2.353, "Al–Sb": 2.613, "Ga–P": 2.387, "Ga–Sb": 2.583}, "band_gap_eV": {"HSE06": 1.519, "HSE06 with spin–orbit coupling": 1.398}, "HSE06_valleys_above_conduction_edge_eV": {"Δ": [0.06, 0.06, 0.0], "L": [0.13, 0.13, 0.01, 0.01], "X": [0.11, 0.11, 0.03], "Γ": [0.15]}, "splitting_of_top_two_valence_bands_from_its_parents_under_this_strain_eV": 0.054, "small_cells_own_highest_level_above_the_valence_edge_eV": 0.158, "structure_before_relaxing": {"cell_A": [[7.992, 0.0, 0.0], [0.0, 11.302, 0.0], [0.0, 0.0, 8.08]], "symbols": ["Al", "Sb", "Ga", "Sb", "Ga", "P", "Ga", "P", "Ga", "P", "Ga", "P", "Ga", "P", "Ga", "P", "Ga", "Sb", "Ga", "Sb", "Ga", "P", "Ga", "Sb", "Ga", "P", "Ga", "Sb", "Ga", "P", "Ga", "P"], "positions_A": [[0.0, 0.0, 1.01], [0.0, 1.413, 3.03], [1.998, 2.826, 3.03], [1.998, 4.238, 1.01], [0.0, 0.0, 5.05], [0.0, 1.413, 7.07], [1.998, 2.826, 7.07], [1.998, 4.238, 5.05], [0.0, 5.651, 1.01], [0.0, 7.064, 3.03], [1.998, 8.476, 3.03], [1.998, 9.889, 1.01], [0.0, 5.651, 5.05], [0.0, 7.064, 7.07], [1.998, 8.476, 7.07], [1.998, 9.889, 5.05], [3.996, 0.0, 1.01], [3.996, 1.413, 3.03], [5.994, 2.826, 3.03], [5.994, 4.238, 1.01], [3.996, 0.0, 5.05], [3.996, 1.413, 7.07], [5.994, 2.826, 7.07], [5.994, 4.238, 5.05], [3.996, 5.651, 1.01], [3.996, 7.064, 3.03], [5.994, 8.476, 3.03], [5.994, 9.889, 1.01], [3.996, 5.651, 5.05], [3.996, 7.064, 7.07], [5.994, 8.476, 7.07], [5.994, 9.889, 5.05]]}, "structure_after_relaxing": {"cell_A": [[7.992, 0.0, 0.0], [0.0, 11.302, 0.0], [0.0, 0.0, 8.08]], "symbols": ["Al", "Sb", "Ga", "Sb", "Ga", "P", "Ga", "P", "Ga", "P", "Ga", "P", "Ga", "P", "Ga", "P", "Ga", "Sb", "Ga", "Sb", "Ga", "P", "Ga", "Sb", "Ga", "P", "Ga", "Sb", "Ga", "P", "Ga", "P"], "positions_A": [[0.184, -0.034, 0.843], [0.066, 1.339, 3.059], [1.998, 3.017, 3.23], [1.998, 4.295, 0.984], [0.005, -0.182, 5.161], [0.053, 1.326, 6.998], [2.002, 2.749, 6.928], [1.996, 4.334, 5.137], [0.009, 5.919, 0.994], [0.036, 7.135, 3.082], [1.998, 8.526, 3.048], [2.0, 9.791, 0.962], [0.131, 5.773, 5.085], [0.038, 7.14, 7.032], [2.0, 8.478, 7.052], [1.997, 9.808, 5.09], [3.825, -0.035, 0.865], [3.935, 1.341, 3.064], [5.997, 2.832, 3.003], [5.994, 4.305, 0.927], [3.99, -0.184, 5.166], [3.945, 1.317, 7.008], [5.991, 2.578, 7.043], [5.989, 4.288, 5.09], [3.986, 5.919, 0.995], [3.957, 7.134, 3.083], [5.991, 8.413, 3.189], [5.991, 9.835, 0.989], [3.858, 5.773, 5.083], [3.956, 7.137, 7.029], [5.991, 8.356, 6.944], [5.993, 9.805, 5.108]]}}, "second_layer": {"material": "Ge", "cell": "four atoms", "unstrained_a_by_Vegards_law_A": 5.65, "mean_strain_in_plane_percent": 0.02, "strain_along_growth_axis_percent": 0.04, "mean_tensile_stress_in_plane_GPa": -0.0, "mean_bond_lengths_A": {"Ge–Ge": 2.447}, "band_gap_eV": {"HSE06": 0.806, "HSE06 with spin–orbit coupling": 0.711}, "HSE06_valleys_above_conduction_edge_eV": {"L": [0.0, 0.0, -0.0, -0.0], "Γ": [0.08], "Δ": [0.24, 0.24, 0.24], "X": [0.44, 0.44, 0.44]}, "r2SCAN_splitting_of_top_two_valence_bands_eV": 0.002, "structure_before_relaxing": {"cell_A": [[3.996, 0.0, 0.0], [0.0, 5.651, 0.0], [0.0, 0.0, 3.995]], "symbols": ["Ge", "Ge", "Ge", "Ge"], "positions_A": [[0.0, 0.0, 0.999], [0.0, 1.413, 2.996], [1.998, 2.826, 2.996], [1.998, 4.238, 0.999]]}, "structure_after_relaxing": {"cell_A": [[3.996, 0.0, 0.0], [0.0, 5.651, 0.0], [0.0, 0.0, 3.997]], "symbols": ["Ge", "Ge", "Ge", "Ge"], "positions_A": [[0.0, 0.0, 0.999], [-0.0, 1.413, 2.998], [1.998, 2.826, 2.998], [1.998, 4.238, 0.999]]}}, "superlattice_before_relaxing": {"cell_A": [[7.992, 0.0, 0.0], [0.0, 11.302, 0.0], [0.0, 0.0, 32.147]], "symbols": ["Al", "Sb", "Ga", "Sb", "Ga", "P", "Ga", "P", "Ga", "P", "Ga", "P", "Ga", "P", "Ga", "P", "Ga", "Sb", "Ga", "Sb", "Ga", "P", "Ga", "Sb", "Ga", "P", "Ga", "Sb", "Ga", "P", "Ga", "P", "Al", "Sb", "Ga", "Sb", "Ga", "P", "Ga", "P", "Ga", "P", "Ga", "P", "Ga", "P", "Ga", "P", "Ga", "Sb", "Ga", "Sb", "Ga", "P", "Ga", "Sb", "Ga", "P", "Ga", "Sb", "Ga", "P", "Ga", "P", "Ge", "Ge", "Ge", "Ge", "Ge", "Ge", "Ge", "Ge", "Ge", "Ge", "Ge", "Ge", "Ge", "Ge", "Ge", "Ge", "Ge", "Ge", "Ge", "Ge", "Ge", "Ge", "Ge", "Ge", "Ge", "Ge", "Ge", "Ge", "Ge", "Ge", "Ge", "Ge", "Ge", "Ge", "Ge", "Ge", "Ge", "Ge", "Ge", "Ge", "Ge", "Ge", "Ge", "Ge", "Ge", "Ge", "Ge", "Ge", "Ge", "Ge", "Ge", "Ge", "Ge", "Ge", "Ge", "Ge", "Ge", "Ge", "Ge", "Ge", "Ge", "Ge", "Ge", "Ge"], "positions_A": [[0.184, 11.268, 0.843], [0.066, 1.339, 3.059], [1.998, 3.017, 3.23], [1.998, 4.295, 0.984], [0.005, 11.12, 5.161], [0.053, 1.326, 6.998], [2.002, 2.749, 6.928], [1.996, 4.334, 5.137], [0.009, 5.919, 0.994], [0.036, 7.135, 3.082], [1.998, 8.526, 3.048], [2.0, 9.791, 0.962], [0.131, 5.773, 5.085], [0.038, 7.14, 7.032], [2.0, 8.478, 7.052], [1.997, 9.808, 5.09], [3.825, 11.267, 0.865], [3.935, 1.341, 3.064], [5.997, 2.832, 3.003], [5.994, 4.305, 0.927], [3.99, 11.118, 5.166], [3.945, 1.317, 7.008], [5.991, 2.578, 7.043], [5.989, 4.288, 5.09], [3.986, 5.919, 0.995], [3.957, 7.134, 3.083], [5.991, 8.413, 3.189], [5.991, 9.835, 0.989], [3.858, 5.773, 5.083], [3.956, 7.137, 7.029], [5.991, 8.356, 6.944], [5.993, 9.805, 5.108], [0.184, 11.268, 8.923], [0.066, 1.339, 11.139], [1.998, 3.017, 11.309], [1.998, 4.295, 9.064], [0.005, 11.12, 13.241], [0.053, 1.326, 15.077], [2.002, 2.749, 15.007], [1.996, 4.334, 13.217], [0.009, 5.919, 9.074], [0.036, 7.135, 11.162], [1.998, 8.526, 11.128], [2.0, 9.791, 9.041], [0.131, 5.773, 13.165], [0.038, 7.14, 15.111], [2.0, 8.478, 15.131], [1.997, 9.808, 13.17], [3.825, 11.267, 8.945], [3.935, 1.341, 11.144], [5.997, 2.832, 11.082], [5.994, 4.305, 9.007], [3.99, 11.118, 13.246], [3.945, 1.317, 15.088], [5.991, 2.578, 15.123], [5.989, 4.288, 13.169], [3.986, 5.919, 9.075], [3.957, 7.134, 11.163], [5.991, 8.413, 11.269], [5.991, 9.835, 9.069], [3.858, 5.773, 13.163], [3.956, 7.137, 15.109], [5.991, 8.356, 15.024], [5.993, 9.805, 13.187], [0.0, 0.0, 17.158], [0.0, 1.413, 19.157], [1.998, 2.826, 19.157], [1.998, 4.238, 17.158], [0.0, 0.0, 21.155], [0.0, 1.413, 23.154], [1.998, 2.826, 23.154], [1.998, 4.238, 21.155], [0.0, 0.0, 25.152], [0.0, 1.413, 27.15], [1.998, 2.826, 27.15], [1.998, 4.238, 25.152], [0.0, 0.0, 29.149], [0.0, 1.413, 31.147], [1.998, 2.826, 31.147], [1.998, 4.238, 29.149], [0.0, 5.651, 17.158], [0.0, 7.064, 19.157], [1.998, 8.477, 19.157], [1.998, 9.889, 17.158], [0.0, 5.651, 21.155], [0.0, 7.064, 23.154], [1.998, 8.477, 23.154], [1.998, 9.889, 21.155], [0.0, 5.651, 25.152], [0.0, 7.064, 27.15], [1.998, 8.477, 27.15], [1.998, 9.889, 25.152], [0.0, 5.651, 29.149], [0.0, 7.064, 31.147], [1.998, 8.477, 31.147], [1.998, 9.889, 29.149], [3.996, 0.0, 17.158], [3.996, 1.413, 19.157], [5.994, 2.826, 19.157], [5.994, 4.238, 17.158], [3.996, 0.0, 21.155], [3.996, 1.413, 23.154], [5.994, 2.826, 23.154], [5.994, 4.238, 21.155], [3.996, 0.0, 25.152], [3.996, 1.413, 27.15], [5.994, 2.826, 27.15], [5.994, 4.238, 25.152], [3.996, 0.0, 29.149], [3.996, 1.413, 31.147], [5.994, 2.826, 31.147], [5.994, 4.238, 29.149], [3.996, 5.651, 17.158], [3.996, 7.064, 19.157], [5.994, 8.477, 19.157], [5.994, 9.889, 17.158], [3.996, 5.651, 21.155], [3.996, 7.064, 23.154], [5.994, 8.477, 23.154], [5.994, 9.889, 21.155], [3.996, 5.651, 25.152], [3.996, 7.064, 27.15], [5.994, 8.477, 27.15], [5.994, 9.889, 25.152], [3.996, 5.651, 29.149], [3.996, 7.064, 31.147], [5.994, 8.477, 31.147], [5.994, 9.889, 29.149]]}, "superlattice_after_relaxing": {"cell_A": [[7.992, 0.0, 0.0], [0.0, 11.302, 0.0], [0.0, 0.0, 32.147]], "symbols": ["Al", "Sb", "Ga", "Sb", "Ga", "P", "Ga", "P", "Ga", "P", "Ga", "P", "Ga", "P", "Ga", "P", "Ga", "Sb", "Ga", "Sb", "Ga", "P", "Ga", "Sb", "Ga", "P", "Ga", "Sb", "Ga", "P", "Ga", "P", "Al", "Sb", "Ga", "Sb", "Ga", "P", "Ga", "P", "Ga", "P", "Ga", "P", "Ga", "P", "Ga", "P", "Ga", "Sb", "Ga", "Sb", "Ga", "P", "Ga", "Sb", "Ga", "P", "Ga", "Sb", "Ga", "P", "Ga", "P", "Ge", "Ge", "Ge", "Ge", "Ge", "Ge", "Ge", "Ge", "Ge", "Ge", "Ge", "Ge", "Ge", "Ge", "Ge", "Ge", "Ge", "Ge", "Ge", "Ge", "Ge", "Ge", "Ge", "Ge", "Ge", "Ge", "Ge", "Ge", "Ge", "Ge", "Ge", "Ge", "Ge", "Ge", "Ge", "Ge", "Ge", "Ge", "Ge", "Ge", "Ge", "Ge", "Ge", "Ge", "Ge", "Ge", "Ge", "Ge", "Ge", "Ge", "Ge", "Ge", "Ge", "Ge", "Ge", "Ge", "Ge", "Ge", "Ge", "Ge", "Ge", "Ge", "Ge", "Ge"], "positions_A": [[0.188, 11.199, 0.901], [0.075, 1.244, 3.13], [2.001, 2.926, 3.273], [1.997, 4.297, 1.071], [0.007, 11.051, 5.245], [0.053, 1.264, 7.071], [2.003, 2.679, 6.986], [1.999, 4.25, 5.186], [0.004, 5.918, 1.113], [0.04, 7.073, 3.202], [2.001, 8.45, 3.123], [2.011, 9.727, 1.019], [0.132, 5.688, 5.167], [0.037, 7.061, 7.099], [2.001, 8.399, 7.106], [1.999, 9.743, 5.156], [3.826, 11.223, 0.89], [3.927, 1.242, 3.124], [5.996, 2.714, 3.011], [5.994, 4.299, 1.003], [3.99, 11.051, 5.244], [3.948, 1.254, 7.077], [5.992, 2.515, 7.087], [5.993, 4.197, 5.103], [3.992, 5.916, 1.112], [3.956, 7.068, 3.203], [5.991, 8.333, 3.265], [5.986, 9.79, 1.064], [3.864, 5.686, 5.166], [3.96, 7.058, 7.098], [5.992, 8.284, 7.005], [5.994, 9.742, 5.172], [0.184, 11.206, 8.994], [0.071, 1.263, 11.223], [1.998, 2.948, 11.369], [1.999, 4.222, 9.121], [0.003, 11.041, 13.329], [0.02, 1.298, 15.139], [1.997, 2.734, 15.129], [1.998, 4.273, 13.269], [0.008, 5.842, 9.132], [0.04, 7.08, 11.193], [1.998, 8.472, 11.15], [2.001, 9.731, 9.077], [0.127, 5.709, 13.171], [0.02, 7.048, 15.136], [1.998, 8.4, 15.168], [1.997, 9.719, 13.201], [3.827, 11.203, 9.01], [3.93, 1.266, 11.22], [5.997, 2.749, 11.146], [5.994, 4.226, 9.065], [3.993, 11.039, 13.325], [3.975, 1.299, 15.135], [5.993, 2.603, 15.246], [5.993, 4.23, 13.217], [3.989, 5.843, 9.134], [3.955, 7.079, 11.196], [5.992, 8.347, 11.319], [5.993, 9.774, 9.124], [3.867, 5.709, 13.173], [3.975, 7.048, 15.137], [5.994, 8.366, 15.176], [5.994, 9.717, 13.252], [0.009, 0.033, 17.128], [-0.005, 1.505, 19.092], [1.997, 2.917, 19.106], [1.997, 4.236, 17.053], [0.0, 0.071, 21.078], [0.002, 1.482, 23.082], [1.997, 2.903, 23.095], [1.997, 4.319, 21.103], [-0.0, 0.073, 25.083], [-0.004, 1.5, 27.064], [1.997, 2.905, 27.076], [1.997, 4.323, 25.088], [0.002, 0.099, 29.058], [0.027, 1.407, 31.111], [1.994, 2.844, 31.011], [1.998, 4.316, 29.073], [-0.001, 5.663, 17.061], [-0.007, 7.128, 19.057], [1.997, 8.541, 19.096], [1.997, 9.913, 17.08], [-0.002, 5.731, 21.082], [0.0, 7.147, 23.089], [1.997, 8.559, 23.112], [1.997, 9.953, 21.1], [-0.001, 5.735, 25.096], [-0.007, 7.126, 27.122], [1.996, 8.536, 27.133], [1.996, 9.957, 25.124], [0.005, 5.717, 29.14], [0.013, 7.132, 31.149], [2.0, 8.544, 31.097], [1.995, 9.994, 29.109], [3.985, 0.033, 17.126], [3.999, 1.505, 19.091], [5.993, 2.929, 19.138], [5.993, 4.218, 17.075], [3.993, 0.071, 21.079], [3.991, 1.482, 23.084], [5.992, 2.895, 23.111], [5.993, 4.319, 21.132], [3.993, 0.072, 25.086], [3.998, 1.5, 27.069], [5.993, 2.916, 27.082], [5.992, 4.324, 25.093], [3.992, 0.092, 29.061], [3.964, 1.409, 31.109], [5.994, 2.787, 31.017], [5.991, 4.3, 29.098], [3.996, 5.663, 17.061], [4.001, 7.128, 19.057], [5.993, 8.56, 19.092], [5.993, 9.916, 17.064], [3.996, 5.731, 21.082], [3.993, 7.147, 23.088], [5.993, 8.555, 23.095], [5.993, 9.959, 21.097], [3.994, 5.736, 25.095], [4.0, 7.129, 27.119], [5.993, 8.551, 27.091], [5.993, 9.962, 25.092], [3.989, 5.718, 29.135], [3.983, 7.128, 31.145], [5.992, 8.47, 30.963], [5.995, 9.994, 29.062]]}, "run_times": ["r²SCAN+rVV10 relaxation of a strained layer in VASP, 2 runs (4 to 32 atoms): 121 to 2,369 s each on 16 vCPUs (AMD EPYC).", "r²SCAN and HSE06 levels of a strained layer in VASP, 2 runs (4 to 32 atoms): 413 to 2,008 s each on 16 vCPUs (AMD EPYC).", "r²SCAN levels of a strained layer, without and with spin–orbit coupling, in VASP, 2 runs (4 to 32 atoms): 45 to 991 s each on 16 vCPUs (AMD EPYC).", "r²SCAN relaxation of the superlattice in VASP (128 atoms): 2,111 s on 60 vCPUs (Intel Xeon)."]}